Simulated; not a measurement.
{"formula": "Pb5Ga3F19", "space_group": "I4cm", "property": "relaxed structure and formation energy", "method": {"name": "r²SCAN", "program": "dft", "known_error": "On oxides and halides in our tests, it missed measured formation enthalpies by 0.07 eV per atom and volumes by 1% on average. Its competing phases and elements may have used any of our builds. Put on one zero, their energies agreed within 0.13 meV per atom in nine of ten, but about one magnetic run in fifty ended in another state."}, "notes": ["A learned potential took the relaxation's first steps, and DFT finished it. No distortion of lower symmetry was looked for, except any that an order of spins or orbitals brings, so the crystal may be unstable against one.", "The values with spin–orbit coupling rest on a further run, with no atom moved. All the others leave it out. In our tests on four compounds of Pb, formation energies lay 0.12 eV per atom below measured enthalpies on average without the coupling, and 0.03 below with it.", "The hull is built from a list of measured and predicted phases of these elements, in the same method. Most of those were relaxed by a learned potential and then loosely by DFT, which in a few left the potential's cell as it was.", "Without spin–orbit coupling, which lowers free atoms of Tl, Pb, Bi and Po, the cohesive energy is too high.", "A label such as Pb1 counts that element's sites, in the structure's order.", "The formation energy is relative to fcc Pb, α-Ga and F₂ molecules.", "Our list of phases has no other structure of this formula, so none was compared.", "Without spin–orbit coupling, the gap in r²SCAN of a halide of Tl or Pb is typically about 10% too narrow.", "With spin–orbit coupling a gap in r²SCAN is usually too narrow, so it needn't be nearer the real one than the gap without."], "caution": "Some of these results are doubtful; see the notes after them.", "values": {"formation_energy_eV_per_atom": -2.746, "energy_above_hull_meV_per_atom": 0, "cohesive_energy_eV_per_atom": 4.2, "band_gap_eV": 5.35, "gap_is_direct": false, "least_direct_gap_eV": 5.47, "density_g_per_cm3": 6.83, "volume_Å3_per_atom": 14.47, "magnetic_order": "none", "formation_energy_with_spin_orbit_eV_per_atom": -2.675, "band_gap_with_spin_orbit_eV": 4.92, "least_direct_gap_with_spin_orbit_eV": 5.01, "dimensions_of_bonding": 3, "is_polar": true, "nearest_neighbours_Å": {"Ga–F": 1.86, "Pb–F": 2.34}, "neighbours": {"Pb1": "10 F (4 at 2.44, 2 at 2.54 and 4 at 2.85 Å)", "Pb2": "6 F at 2.34 to 2.77 Å [2 more F at 3.06 Å]", "Ga1 and Ga2": "6 F at 1.86 to 1.95 Å [GaF₆ octahedron, angles 85 to 100°]", "F1": "2 Ga at 1.89 and 1.95 Å (180° apart)", "F2 and F4": "1 Ga at 1.86 to 1.88 Å and 2 Pb at 2.44 to 2.60 Å", "F3": "3 Pb (2 at 2.34 and 1 at 2.54 Å)", "F5": "1 Ga at 1.87 Å and 2 Pb at 2.64 and 2.77 Å", "F6": "1 Ga at 1.92 Å and 2 Pb at 2.44 and 2.85 Å", "F7": "1 Ga at 1.91 Å and 1 Pb at 2.39 Å (Ga–F–Pb 139°)"}, "shortest_distances_of_other_pairs_Å": {"Pb–Ga": 3.43, "Pb–Pb": 3.84, "Ga–Ga": 3.84}, "lowest_mixture_of_other_formulas": [{"formula": "PbGaF5", "space_group": "P2_12_12_1", "share_of_atoms": 0.778, "formation_energy_eV_per_atom": -2.783, "structure_is_by_analogy": true}, {"formula": "PbF2", "space_group": "Fm-3m", "share_of_atoms": 0.222, "formation_energy_eV_per_atom": -2.557, "structure_is_from": "the Materials Project"}], "energy_above_that_mixture_meV_per_atom": -13}, "measured": ["Measured: volume 14.15 Å³/atom (298 K, diffraction)."], "structure": {"cell": {"a": 14.256, "c": 7.688}, "sites": [["Pb", "4b", 0.5, 0, 0], ["Pb", "16d", 0.0742, 0.2237, 0.1002], ["Ga", "4a", 0, 0, 0.4361], ["Ga", "8c", 0.1601, 0.6601, 0.1503], ["F", "4a", 0, 0, 0.1902], ["F", "8c", 0.0748, 0.5748, 0.2502], ["F", "8c", 0.1185, 0.6185, 0.6112], ["F", "8c", 0.2459, 0.7459, 0.0623], ["F", "16d", 0.054, 0.1195, 0.4466], ["F", "16d", 0.0612, 0.3101, 0.4907], ["F", "16d", 0.1099, 0.2453, 0.7996]], "relaxed_in": "r²SCAN", "before_relaxation": {"source": "a calculated one from the Materials Project", "space_group": "I4cm", "cell": {"a": 14.556, "c": 7.834}, "sites": [["Pb", "4b", 0.5, 0, 0], ["Pb", "16d", 0.0714, 0.2268, 0.1073], ["Ga", "4a", 0, 0, 0.4616], ["Ga", "8c", 0.1607, 0.6607, 0.1585], ["F", "4a", 0, 0, 0.2162], ["F", "8c", 0.0734, 0.5734, 0.2474], ["F", "8c", 0.1158, 0.6158, 0.6141], ["F", "8c", 0.2481, 0.7481, 0.0859], ["F", "16d", 0.0572, 0.1173, 0.472], ["F", "16d", 0.065, 0.3074, 0.4953], ["F", "16d", 0.1067, 0.2484, 0.8102]]}}, "notes_on_the_results": {"notes": ["Through its 10 F, Pb1 shares faces with 2 Ga, edges with 6 Pb, and corners with 2 Ga. Through its 6 F, Pb2 shares edges with 2 Pb and 1 Ga, and corners with 2 Pb (Pb–F–Pb 123°) and 3 Ga. Through its 6 F, Ga1 shares edges with 4 Pb, and corners with 2 Ga (Ga–F–Ga 180°). Through its 6 F, Ga2 shares a face with 1 Pb, and corners with 7 Pb.", "The relaxed crystal is itself among the listed phases, one from the Materials Project, and the Materials Project or the COD lists a sample in its space group.", "No moments survive from a start with parallel spins.", "The band gap is indirect, from the zone-boundary point k = (0.5, 0.5, 0) to a point near k = (0, 0, 0.42). The least direct gap lies at a point near k = (0, 0, 0.33). Here k is in the reciprocal axes of the conventional cell.", "Its band edges weren't searched for again with spin–orbit coupling, so its gap with that may be too wide."]}, "run_times": {"relaxation_and_ground_state": ["The learned potential PET-MAD, first guess at the structure, which DFT may not use (54 atoms): 11 s on 4 vCPUs (Intel Xeon).", "r²SCAN single point, 2 runs (54 atoms, 3×3×3 k-mesh): 11 s and 45 s (spin-polarised) on 16 vCPUs.", "r²SCAN relaxation, 2 runs (54 atoms): 47 s (3×3×3 k-mesh, 7 steps) and 59 s (48 k-points, 2 steps) on 16 vCPUs (Intel Xeon).", "r²SCAN single point with band energies, 2 runs (54 atoms, 3×3×3 k-mesh): 41 s (bands at 35 k-points) and 49 s (bands at 34 k-points) on 16 vCPUs (AMD EPYC).", "r²SCAN+SOC single point with band energies (54 atoms, 3×3×3 k-mesh, bands at 11 k-points): 3.7 min on 16 vCPUs (Intel Xeon).", "Together these used 2.1 vCPU-hours."]}}